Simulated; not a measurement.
{"formula": "Y(SeO3)F", "space_group": "P2_1/m", "property": "Seebeck coefficient against doping and temperature", "of": {"carriers": "electrons"}, "method": {"name": "Boltzmann equation at a constant relaxation time, on HSE06's bands with spin–orbit coupling, as our own script fitted them to its levels and r²SCAN's", "program": "The DFT code and BoltzTraP2 26.3.1"}, "notes": ["BoltzTraP2 interpolated the bands from 233 k-points that symmetry leaves distinct, and misses further points near the edges by about 1 meV.", "Each mass is that of one parabolic band with as many electrons and the same conductivity or Seebeck coefficient.", "The values without an axis are for grains of all orientations side by side. In so low a symmetry the axes are the conductivity's principal ones, which are found anew at each doping and temperature.", "While one sign of carrier conducts, the coefficient depends on how the relaxation time changes with energy, and not on its length. The second set of values has scattering in proportion to the density of states, which in doped crystals missed measurements by more, nearly always falling short, and sometimes had the wrong sign.", "Doping only moves the Fermi level in the static crystal's bands, which is crude at 10²¹ per cm³. Phonon drag and polarons are left out, and whether the crystal can be so doped or so heated isn't calculated.", "The remaining notes are on the crystal's structure and ground state.", "A real form can lie above another if it is made at high pressure or temperature. DFT can also misrank two forms, as r²SCAN puts rutile above anatase, and hcp Co above bcc.", "The gap in r²SCAN is typically 20 to 30% too narrow, by our tests."], "caution": "Some of these results are doubtful; see the notes after them.", "values": {"net_doping_per_cm3": [1e+18, 1e+19, 1e+20, 1e+21], "seebeck_coefficient_microvolt_per_K": {"300 K": [-588, -390, -200, -62], "600 K": [-679, -480, -286, -116], "900 K": [-732, -534, -338, -156]}, "seebeck_coefficient_with_scattering_by_density_of_states_microvolt_per_K": {"300 K": [-538, -341, -158, -28], "600 K": [-624, -426, -232, -64], "900 K": [-674, -475, -279, -101]}, "seebeck_coefficient_by_axis_microvolt_per_K": {"best conducting": {"300 K": [-586, -388, -199, -59], "600 K": [-674, -475, -280, -123], "900 K": [-739, -541, -345, -167]}, "second": {"300 K": [-583, -386, -197, -62], "600 K": [-679, -481, -286, -108], "900 K": [-723, -525, -328, -144]}, "third": {"300 K": [-605, -408, -216, -68], "600 K": [-692, -494, -298, -120], "900 K": [-739, -540, -343, -154]}}, "conductivity_over_relaxation_time_1e18_per_ohm_m_s": {"300 K": [0.016, 0.16, 1.6, 14], "600 K": [0.015, 0.15, 1.5, 13], "900 K": [0.014, 0.14, 1.3, 12]}, "conductivity_over_relaxation_time_by_axis_1e18_per_ohm_m_s": {"best conducting": {"300 K": [0.02, 0.2, 2.0, 18], "600 K": [0.019, 0.19, 1.9, 17], "900 K": [0.017, 0.17, 1.7, 16]}, "second": {"300 K": [0.02, 0.2, 2.0, 18], "600 K": [0.019, 0.19, 1.8, 16], "900 K": [0.017, 0.17, 1.6, 15]}, "third": {"300 K": [0.0063, 0.064, 0.66, 7.3], "600 K": [0.0068, 0.068, 0.69, 6.8], "900 K": [0.0066, 0.066, 0.65, 6.2]}}, "fermi_level_above_the_conduction_band_bottom_eV": {"300 K": [-0.11, -0.05, 0.02, 0.16], "600 K": [-0.28, -0.16, -0.03, 0.15], "900 K": [-0.47, -0.29, -0.11, 0.12]}, "conductivity_mass_in_electron_masses": {"300 K": [1.8, 1.8, 1.8, 2.0], "600 K": [1.9, 1.9, 1.9, 2.1], "900 K": [2.1, 2.1, 2.1, 2.3]}, "seebeck_mass_in_electron_masses": {"300 K": [2.1, 2.1, 2.1, 2.1], "600 K": [2.1, 2.1, 2.1, 2.2], "900 K": [2.1, 2.1, 2.1, 2.1]}, "highest_power_factor_over_relaxation_time_1e10_W_per_m_K2_s": {"300 K": 6.9, "600 K": 18, "900 K": 30}, "doping_at_that_power_factor_per_cm3": {"300 K": 2e+20, "600 K": 7e+20, "900 K": 1e+21}, "seebeck_coefficient_at_that_power_factor_microvolt_per_K": {"300 K": -137, "600 K": -140, "900 K": -156}, "gap_of_these_bands_eV": 5.49}, "structure": {"cell": {"a": 4.387, "b": 7.013, "c": 6.562, "beta": 95.62}, "sites": [["Y", "2e", 0.0397, 0.25, 0.1326], ["Se", "2e", 0.8175, 0.25, 0.6486], ["O", "2e", 0.0777, 0.25, 0.4796], ["O", "4f", 0.0564, 0.574, 0.1806], ["F", "2e", 0.5392, 0.25, 0.1412]], "relaxed_in": "r²SCAN", "starting_structure": "a calculated one from the Materials Project"}, "ground_state": {"method": "r²SCAN", "program": "dft", "energy_above_hull_meV_per_atom": 11, "magnetic_order": "none"}, "notes_on_the_results": {"notes": ["The bands are r²SCAN's, corrected by a fit to HSE06's own levels at 43 k-points. Near the edges the fit misses a point that is left out of it by about 1 meV, on average.", "The bands have a gap of 5.49 eV, against a gap of 4.45 eV in r²SCAN with spin–orbit coupling.", "Within 0.3 eV of their bottom, the conduction bands have minima at the zone-boundary point k = (0.5, 0, −0.5) (one valley). Here k is in the reciprocal axes of the conventional cell. Valleys with a barrier of under 15 meV between them count as one.", "The highest power factor is sought among the dopings of 10¹⁷ to 10²¹ per cm³ that give the coefficient the carriers' own sign, and leave the Fermi level within 0.5 eV of the gap. At 900 K it is still rising at one of those limits.", "The remaining notes are on the crystal's structure and ground state.", "Another structure of this formula, one from the Materials Project in space group P2_1/c, lies 7 meV per atom below the crystal."], "on_the_method": {"known_error": "In our only tests with gaps over 1 eV in r²SCAN, on three oxides and TiCoSb, whose gaps reach 2.2 eV, it fell short of all 14 measured coefficients, typically by a third."}}, "run_times": {"this_property": ["r²SCAN+SOC single point with band energies, 5 runs (12 atoms, 48 k-points): from 10 s (bands at 9 k-points) to 25 s (bands at 97 k-points) on 16 vCPUs (AMD EPYC), summing to 88 s.", "Gaussian-process model of a hybrid's correction to the bands, 3 runs: 2 s each on 4 vCPUs (AMD EPYC), summing to 6 s.", "HSE06+SOC single point with band energies, 2 runs (12 atoms, 20 k-points, light settings): 1.7 min (bands at 15 k-points) and 2.5 min (bands at 19 k-points) on 16 vCPUs (AMD EPYC).", "BoltzTraP2, band interpolation and Boltzmann transport (12 atoms, 8 bands, 233 irreducible k-points): 6 s on 4 vCPUs (AMD EPYC).", "BoltzTraP2, band interpolation and search for valleys (12 atoms, 8 bands, 233 irreducible k-points): 3 s on 4 vCPUs (AMD EPYC).", "Together these used 92 vCPU-minutes."]}}